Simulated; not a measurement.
{"step": "H2O* → OH* + H*", "covered_by": "PhEt*, 3 in the cell, or 1.8 a nm²", "abbreviations": {"PhEt": "ethylbenzene, C8H10"}, "face": "Ru(10-15)", "about": "Part of a network of reactions for the thermal atomic layer deposition of Ru on itself. The slab was cut from the crystal at rev-vdW-DF2's lattice (a = 2.711, c = 4.276 Å), and is 7.2 Å thick, with its lowest 50% of atoms held. It has narrow (0001) terraces, between steps of both close-packed sorts. In rev-vdW-DF2's tests of this slab with Cl, CO and an adatom, a finer k-mesh than the energies' moved an energy of adsorption by up to 0.01 eV (0.6%), a wider cell (where the site was the same) by 0.01 eV (0.6%), and more held layers by 0.13 eV (7.0%), where the percentages are of those energies' mean size.", "method": "Plane-wave PAW DFT in our DFT code. rev-vdW-DF2 made the structures and vibrations, from starts that learned potentials proposed, and r²SCAN+rVV10, optB88-vdW and RPBE are single points on those structures. optB88-vdW is close kin to rev-vdW-DF2, so their agreement shows little. RPBE has no dispersion, so it binds large fragments too weakly, to the slab and to each other. A star marks what is adsorbed. Energies are electronic, with no zero-point energy unless they say so. PET-MAD ran with D3 dispersion. The slab is Ru100, with its lowest 50 atoms held, in a cell of 1.69 nm² by 25 Å, with a dipole correction. Its k-mesh is 2×2 shifted for structures and 2×2 shifted for energies, which are extrapolated from a Gaussian smearing of 0.2 eV. Each energy had a search for lower electronic states. rev-vdW-DF2's also tested for a magnet, and the other methods have spin only where it found one. In a bond or a structure the slab's atoms are marked (s) and the layer's (l), and z is from the slab's highest atom under the layer alone. Atoms count as bonded within 1.22 times the sum of their covalent radii plus 0.1 Å, and hollows of different stacking aren't told apart. Wavenumbers are with the slab held still, so by the reduced mass the stretch of a bond to one of its atoms is too low, by up to about half where that atom is much the lighter. The layer is held still too, so the stretch of a heavy atom's bond to one of its light atoms can be several times too low. The layer's copies are spectators, and whatever the equation names is added to them. Every structure has that same count, which stay whole on the slab but are arranged anew, and its energy is taken against the layer alone, as its own search arranged it, which needn't be the lowest way. What is added can squeeze the spectators into the rest of a small cell, which can cost more than on a wide face at this coverage. Only a metal atom that is added, bare or in a complex, may bond to spectators, and not if one of its ligands is their like. Any other bond to one counts as another species, and so as another step. Whether such a layer would form, or last at a process's temperature, isn't tested here. Each reactant and product is at its lowest found, in a cell of its own with the whole layer.", "the_layer_alone_in_rev-vdW-DF2": {"copies_by_their_bonds": {"C to 1 Ru (×6)": 2, "C to 1 Ru (×5)": 1}}, "search": "The learned potential PET-MAD began 18 scans and 40 guesses with the bonds half made, tried tops in 64 further arrangements of the spectators, and refined the lowest. DFT tried 3 of its lowest paths, and a lower one may exist. Moves between sites, of the spectators too, are taken to be faster than the step.", "known_errors": ["Against 15 barriers of small molecules on Ru, Rh, Ir and NiAl, derived from measurements (three are those of functionals that match molecular beams, one of them RPBE), the mean absolute error was 0.41 eV (46% of the mean size) in rev-vdW-DF2, 0.50 (55%) in r²SCAN+rVV10, 0.35 (39%) in optB88-vdW and 0.16 (18%) in RPBE. On average rev-vdW-DF2 put the 7 from the gas 0.56 eV (77%) too low, the 5 splittings on the surface 0.29 eV (31%) too low and the 3 recombinations 0.28 eV (22%) too high. In rev-vdW-DF2, 29 differences between them of over 0.2 eV (0.87 on average) were 58% off, and 86% had the right sign. So rev-vdW-DF2 missed our pass mark (0.2 eV and 25%, with differences under 50% off and 85% right in sign). RPBE met it. Trends between faces are barely tested. No measured case had a halogen, a precursor or a large ligand, or was on Mo or a silicide.", "That check is of clean faces. Among spectators only two values were checked, water's binding among O on Ru and CO's barrier to burning among O on Rh (with 0.44 of a layer, against the measured 0.5), and the mean absolute error was 0.18 eV (20% of the mean size) in rev-vdW-DF2, 0.33 (37%) in r²SCAN+rVV10, 0.18 (21%) in optB88-vdW and 0.27 (30%) in RPBE. These are too few for a pass.", "A lower arrangement may exist. A fragment that is no step's reactant has seldom had such a start.", "Of 161 random states and tops on covered faces, a search twice as long from another seed found one lower by over 0.1 eV for 29 (18%), by 1.12 eV at most, and only a higher one for 25. It found one for 1 of the 2 that had none.", "In 14 random cases with no spin in the narrower cells, VASP's r²SCAN+rVV10 gave the saddles' heights over their two ends within 0.008 eV of this program's on average (1.0% of their mean size), and 0.04 eV at worst."], "outcome": "The top is a saddle that was converged on DFT's forces, with a negative curvature along its mode. DFT relaxations from its two sides gave the structures before and after it. Those could stop at 0.05 eV/Å, so either may be a shelf and no true minimum.", "top_above_the_reactants_eV": {"covered": {"rev-vdW-DF2": 0.66, "r²SCAN+rVV10": 0.7, "optB88-vdW": 0.67, "RPBE": 0.55, "range": "0.15 eV, 23% of their mean size (0.04 eV without RPBE)"}, "clean": {"rev-vdW-DF2": 0.5, "r²SCAN+rVV10": 0.54, "optB88-vdW": 0.55, "RPBE": 0.69}}, "top_above_the_free_molecule_eV": {"covered": {"rev-vdW-DF2": 0.06, "r²SCAN+rVV10": -0.03, "optB88-vdW": 0.05, "RPBE": 0.41, "range": "0.44 eV, 320% of their mean size (0.09 eV without RPBE)", "signs": "too near zero to tell"}, "clean": {"rev-vdW-DF2": -0.34, "r²SCAN+rVV10": -0.46, "optB88-vdW": -0.28, "RPBE": 0.29}}, "top_above_the_products_eV": {"covered": {"rev-vdW-DF2": 1.54, "r²SCAN+rVV10": 1.69, "optB88-vdW": 1.54, "RPBE": 1.25, "range": "0.44 eV, 29% of their mean size (0.15 eV without RPBE)"}, "clean": {"rev-vdW-DF2": 1.33, "r²SCAN+rVV10": 1.45, "optB88-vdW": 1.39, "RPBE": 1.46}}, "reaction_energy_eV": {"covered": {"rev-vdW-DF2": -0.88, "r²SCAN+rVV10": -0.99, "optB88-vdW": -0.88, "RPBE": -0.7, "range": "0.29 eV, 34% of their mean size (0.11 eV without RPBE)", "signs": "agree"}, "clean": {"rev-vdW-DF2": -0.83, "r²SCAN+rVV10": -0.91, "optB88-vdW": -0.84, "RPBE": -0.77}}, "rise_of_the_top_from_the_clean_face_eV": {"rev-vdW-DF2": 0.4, "r²SCAN+rVV10": 0.43, "optB88-vdW": 0.33, "RPBE": 0.12, "range": "0.31 eV, 97% of their mean size (0.10 eV without RPBE)", "signs": "agree"}, "rates": {"about": "By transition-state theory, at kT/h over the highest in free energy of the top and the two sides, with no tunnelling, diffusion or count of equivalent paths. Where two fragments meet, a constant is per site, and is to be multiplied by both coverages. The adsorbate's atoms vibrate harmonically on a rigid slab, with imaginary modes and those under 50 cm⁻¹ raised to that, which understates the entropy of what is loosely bound. They leave out the layer's own vibrations and the entropy of its arrangements.", "°C": [200, 300, 400], "forward": {"rev-vdW-DF2_zero_point_change_to_the_top_eV": -0.19, "rev-vdW-DF2_prefactor_over_the_top_at_300_°C_per_s": "3.4e+12", "log10_rate_constant_per_s": {"rev-vdW-DF2": [7.5, 8.4, 9.1], "r²SCAN+rVV10": [7.1, 8.1, 8.8], "optB88-vdW": [7.4, 8.4, 9.0], "RPBE": [8.7, 9.4, 9.9], "range": [1.6, 1.3, 1.1], "range_without_RPBE": [0.4, 0.3, 0.3]}}, "backward": {"rev-vdW-DF2_zero_point_change_to_the_top_eV": -0.08, "rev-vdW-DF2_prefactor_over_the_top_at_300_°C_per_s": "1.4e+13", "log10_rate_constant_per_s": {"rev-vdW-DF2": [-2.5, 0.3, 2.2], "r²SCAN+rVV10": [-4.1, -1.0, 1.1], "optB88-vdW": [-2.6, 0.2, 2.2], "RPBE": [0.6, 2.8, 4.4], "range": [4.7, 3.8, 3.3], "range_without_RPBE": [1.6, 1.3, 1.1]}}, "from_the_gas": {"about": "Of an ideal gas that is trapped at every collision, and then either leaves or takes this step, on 15 sites a nm². It assumes a free way to where the path begins, which may be a ready hole in the layer, so the real chance may be orders of magnitude lower.", "collisions_per_site_and_s_at_10_Pa": [19000.0, 17000.0, 16000.0], "log10_chance_per_collision_if_the_way_in_is_free": {"rev-vdW-DF2": [-2.0, -2.0, -2.0], "r²SCAN+rVV10": [-1.1, -1.3, -1.4], "optB88-vdW": [-1.9, -1.9, -1.9], "RPBE": [-5.7, -5.1, -4.6], "range": [4.6, 3.8, 3.2], "range_without_RPBE": [0.9, 0.7, 0.6]}}}, "in_rev-vdW-DF2": {"apart": {"H2O*": "O to 1 Ru", "H*": "H to 2 Ru", "OH*": "O to 2 Ru"}, "along_the_path": {"before": {"eV_against_the_top_on_the_structures_mesh": -0.51, "parting_O1–H3_Å": 0.99, "bonded": "O to 1 Ru"}, "top": {"eV_against_the_top_on_the_structures_mesh": 0.0, "parting_O1–H3_Å": 1.38, "bonded": "O to 1 Ru; H to 2 Ru"}, "after": {"eV_against_the_top_on_the_structures_mesh": -1.26, "parting_O1–H3_Å": 3.04, "bonded": "O to 2 Ru; H to 3 Ru"}}, "at_the_top": {"bonds_to_the_slab_Å": {"O1–Ru(s)": [2.14], "H3–Ru(s)": [1.92, 1.98]}, "own_bonds_Å": {"O1–H2": 0.98}, "bader_charge_e": -0.37, "bader_charges_e": {"O1": -1.03, "H2": 0.52, "H3": 0.13}, "work_function_eV": {"the_layer_alone": 3.6, "with_it": 3.69}, "wavenumbers_cm-1": "1126i 105 190 277 369 634 844 937 3585", "to_the_nearest_spectators_Å": ["O1–H(l) 2.47", "O1–H(l) 2.99", "H2–H(l) 4.13"], "structure_Å": "O1 0.00 0.00 2.00; H2 0.70 0.69 2.03; H3 0.58 -0.98 1.21; Ru(s) -0.63 -0.05 -0.05; Ru(s) 0.74 -2.40 -0.06; H(l) -1.45 -1.78 2.90; H(l) -1.84 1.84 3.46; H(l) 4.82 0.96 2.16"}}, "notes": ["Some of the clean face's values are from a cell of another width."], "doubts": ["The barrier to getting through the layer from the gas has no estimate here, and may be what limits this step."], "run_times": ["a search for a fragment's layers with the learned potential PET-MAD (190 atoms): 4,506 s on 16 vCPUs (AMD EPYC).", "anneals by molecular dynamics, and relaxations with a learned potential, and not DFT (154 atoms): 36 s on one shared H100.", "relaxations with a learned potential, and not DFT (154 atoms): 2 s on one shared H100.", "rev-vdW-DF2 relaxation of a slab in our DFT code, 4 runs (154 atoms): 622 to 1,296 s each on 16 vCPUs (AMD EPYC).", "rev-vdW-DF2 single point on a slab in our DFT code, with a search for lower electronic states, 4 runs (154 to 157 atoms): 62 to 1,353 s each on 16 vCPUs (AMD EPYC, Intel Xeon).", "a search for a fragment's poses with the learned potential PET-MAD (103 atoms): 220 s on 16 vCPUs (Intel Xeon).", "a search for a step's saddles with the learned potential PET-MAD, 2 runs (103 to 157 atoms): 1,142 to 2,002 s each on 16 vCPUs (AMD EPYC, Intel Xeon).", "a search for a fragment's poses among spectators with the learned potential PET-MAD (157 atoms): 787 s on 16 vCPUs (Intel Xeon).", "rev-vdW-DF2 search for a saddle and its ends in our DFT code, with the learned potential PET-MAD choosing the steps (157 atoms): 2,560 s on 16 vCPUs (AMD EPYC).", "r²SCAN+rVV10 single point on a slab in our DFT code, with a search for lower electronic states, 2 runs (154 to 157 atoms): 461 to 702 s each on 16 vCPUs (AMD EPYC, Intel Xeon).", "optB88-vdW single point on a slab in our DFT code, with a search for lower electronic states, 2 runs (154 to 157 atoms): 121 to 140 s each on 16 vCPUs (AMD EPYC, Intel Xeon).", "RPBE single point on a slab in our DFT code, with a search for lower electronic states, 2 runs (154 to 157 atoms): 56 to 196 s each on 16 vCPUs (AMD EPYC, Intel Xeon).", "rev-vdW-DF2 force constants of an adsorbate by finite differences in our DFT code (157 atoms): 661 s on 16 vCPUs (AMD EPYC)."]}